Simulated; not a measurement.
{"subject": "A step of wet etching: the Si–Si bond of SiH(GeH₃)₂–SiH₃, attacked in water by F⁻, with 3 further water molecules", "context": "The cluster is a free molecule that stands for one site of SiGe, with no lattice to hold it. The etchant is met in ammonium fluoride and buffered HF. Clusters and etchants are crossed systematically, so this needn't be a workable etch, and one step's rate isn't a film's etch rate.", "cluster_smiles": "[GeH3][SiH:1]([GeH3])[SiH3:2]", "etchant_smiles": "[F-:3]", "numbered_atoms": "1 is the centre, 2 leaves it, and 3 or an atom like it attacks. Protons on N, O, S and halogens are free to move, so the names are of the starting forms.", "total_charge": -1, "method": {"search": "A learned potential (OrbMol-v2), with a correction for the solvent that we fitted to DFT, searched at random for the complexes, intermediates and saddles, with protons passing directly or by way of the other molecules. It kept only paths on which the named etchant breaks the named bond, though a water may bind the centre too, and which leave the cluster's other bonds whole. So an attack by another of the molecules, on another bond or on a capping group may be faster. Most of that search ran on a quicker network that we taught to copy the potential, which then refined the lowest. All structures are closed shells, so no path by way of radicals, or of the solid's own electrons and holes, was searched.", "structures_and_vibrations": "B3LYP-D4 in PySCF, in a C-PCM continuum of water with SMD's radii (but at least 2 Å for metals), then converged the lowest candidates, followed each saddle downhill to both its ends by relaxations in short steps, and gave the vibrations, by differences of its forces. Its basis is def2-SVP on H to F, and def2-TZVP on heavier atoms without the main groups' f functions, with diffuse functions on N, chalcogens and halogens. Every structure, vibration and energy here is from DFT or beyond. ", "energies": "Final energies are single points by PySCF, in the def2-TZVPD basis with density fitting, in SMD's continuum of water at 25 °C, with SMD18's radii for Br and I and at least 2 Å for each metal. Elements past Kr have def2's scalar-relativistic core potentials, and there is no other relativity, no spin–orbit coupling and no counterpoise correction. The second continuum is C-PCM, with 1.2 times the van der Waals radii (1.32 Å for H, and at least 2.4 Å for metals) and no surface tensions. The values in a vacuum are on the same structures. There most ions with two or more negative charges don't bind their last electrons, which only the basis holds in. CCSD(T) is a composite estimate of its basis limit in a vacuum, with ωB97M-V's solvation energy added: Hartree–Fock in quadruple zeta, MP2's correlation extrapolated from triple and quadruple zeta (both by PySCF), and Psi4's DLPNO-CCSD(T) less its local MP2 in triple zeta, with its normal cut-offs, but for a tight one on pairs and looser ones on triples. The bases are jun-cc-pV(n+d)Z for H, B to F and Al to Cl, cc-pwCVnZ for the d block, and aug-cc-pwCVnZ less its highest diffuse shell for the heavier p block, with core potentials from Cu on. The d block's outer cores and the heavier p block's d shells are correlated, and other cores are frozen. On 14 small reactions of ours, the local approximation was 0.014 eV (0.6% of their mean size) from canonical CCSD(T) on average, and at most 0.04 eV (3%), and bound every complex a little too weakly.", "charges_and_bond_orders": "Charges, Wiberg's bond orders (both in intrinsic atomic orbitals) and frontier levels are ωB97M-V's in SMD. Atoms are numbered by their lines in that point's own structure, and angles are in degrees.", "free_energies": "A free energy adds to each method's energy the zero-point and thermal terms of a rigid rotor and harmonic oscillator, with Grimme's free-rotor entropy for soft modes, at 1 mol/L. Each state is the lowest arrangement that was found for it, with no symmetry number or entropy of conformers, so values are for one bond. Changes of conformer and of hydrogen bonds, the moves of protons away from an intermediate's centre or within the reactants' and products' complexes, and a metal's uptake of water are all taken to be fast.", "barriers_and_rates": "The barrier is the largest rise in free energy along the path, from the separate reactants, their complex, or any intermediate that is reached before that rise's top. B3LYP-D4, with estimated thermal terms, judges which minima off the path are so reached. But where such a minimum seemed deep enough to raise the barrier, and its way in lay within about 30 kJ/mol of that top, ωB97M-V at 25 °C settles it for all methods. Every method's barrier is along the path that is lowest by ωB97M-V, which needn't be its own lowest. Rates are Eyring's, with no tunnelling or recrossing. The continuum is that of pure water at 25 °C at every temperature, which is a rough stand-in for a hot or concentrated bath, and its own entropy is counted in the energy. Bringing molecules together costs a gas's entropy here, so a barrier from the separate reactants probably grows too fast with temperature, by roughly 15 kJ/mol in 100 K, and these rates give no reliable activation energy."}, "known_errors": "These calculations missed their check against measurements, in every method. On 31 measured rates of molecules in water, ωB97M-V's barriers are 13 kJ/mol (17%) off on average, which is over a hundredfold in rate. It orders 49 of 53 clearly different pairs of molecules' rates rightly, but its differences are about as far off as the measured ones are large. Against 19 etch rates of Si, Ge and their compounds, each taken as one site's barrier, it's 27 kJ/mol (30%) off, and orders only 16 of 21 clear pairs rightly, so it doesn't predict selectivities. Its 22 activation energies are 30 kJ/mol (51%) too low on average. No molecule tested an oxidation, fluoride's attack on Si, or any bond of Si or Ge but Si–O, and nothing tested HfO₂, ZrO₂, a low-k film or any III–V compound but AlN. For Si–Si and Si–H bonds, ωB97M-V's barriers are 4 kJ/mol (5%) off on average against five etch rates of silicon, in baths with no oxidant. In our own tests, three new searches in place of the one, with an earlier and less thorough way of following them up, moved 102 barriers by 4 kJ/mol (6%) on average, 13 of them by over 10, and by at most 26. Converging and vibrating the structures again in a triple-zeta basis on every atom moved 21 smaller cases' barriers by 1.2 kJ/mol (1.4%) on average, and by at most 4. The forces leave out the grid's response. Adding it, on a finer grid, moved 34 structures' free energies by 0.3 kJ/mol on average (0.4% of a typical barrier), and by at most 3.", "separate_reactants": {"about": "The zero of every level is the cluster alone at 1 mol/L, and the etchant together with its waters at 1 mol/L, each in the continuum.", "cluster": {"centre": "Si2", "centre's_charge": 0.09, "centre's_neighbours": [{"atoms": "Si2–Si1", "group": "SiH₃, which leaves", "length_ang": 2.343, "bond_order": 1.0, "charge": 0.41}, {"atoms": "Si2–Ge3", "group": "GeH₃", "length_ang": 2.392, "bond_order": 0.99, "charge": 0.25, "angle_from_the_leaving_atom": 110}, {"atoms": "Si2–Ge4", "group": "GeH₃", "length_ang": 2.392, "bond_order": 0.99, "charge": 0.25, "angle_from_the_leaving_atom": 110}, {"atoms": "Si2–H8", "group": "H", "length_ang": 1.49, "bond_order": 0.96, "charge": -0.1, "angle_from_the_leaving_atom": 109}], "highest_filled_eV": -9.526, "lowest_empty_eV": 1.182}, "etchant_with_its_waters": {"molecules": "F⁻ + 3 H₂O", "highest_filled_eV": -11.043, "imaginary_modes_counted_as_real_per_cm": ["44i"]}}, "mechanism": "associative: the centre takes a new group, and the bond breaks afterwards", "lowest_path_found": [{"point": "the reactants' complex", "molecules": "Ge₂Si₂H₁₀ + F⁻ + 3 H₂O", "free_energy_at_25_C_kJ_per_mol": {"ωB97M-V": 37.0, "PBE0-D3(BJ)": 36.5, "r²SCAN-D4": 36.7, "LC-ωPBE-D3(BJ)": 37.7, "ωB97M-V in C-PCM": 50.9}, "energy_without_thermal_terms_by_ωB97M-V_kJ_per_mol": -24.9, "centre": "Si2", "centre's_charge": 0.09, "centre's_neighbours": [{"atoms": "Si2–Si4", "group": "SiH₃, which leaves", "length_ang": 2.344, "bond_order": 1.0, "charge": 0.41}, {"atoms": "Si2–Ge1", "group": "GeH₃", "length_ang": 2.392, "bond_order": 0.99, "charge": 0.25, "angle_from_the_leaving_atom": 110}, {"atoms": "Si2–Ge3", "group": "GeH₃", "length_ang": 2.392, "bond_order": 0.99, "charge": 0.24, "angle_from_the_leaving_atom": 113}, {"atoms": "Si2–H12", "group": "H", "length_ang": 1.491, "bond_order": 0.96, "charge": -0.1, "angle_from_the_leaving_atom": 108}]}, {"point": "saddle 1", "what": "Between the two ends of its descents, Si2–F5 forms.", "unstable_mode_per_cm": "24i", "that_mode_mostly_changes": ["Si2–F5"], "free_energy_at_25_C_kJ_per_mol": {"ωB97M-V": 56.2, "PBE0-D3(BJ)": 63.1, "r²SCAN-D4": 56.6, "LC-ωPBE-D3(BJ)": 69.3, "ωB97M-V in C-PCM": 48.0}, "energy_without_thermal_terms_by_ωB97M-V_kJ_per_mol": -10.2, "centre": "Si2", "centre's_charge": 0.35, "centre's_neighbours": [{"atoms": "Si2–Si4", "group": "SiH₃, which leaves", "length_ang": 2.338, "bond_order": 0.98, "charge": 0.37}, {"atoms": "Si2–Ge1", "group": "GeH₃", "length_ang": 2.39, "bond_order": 0.97, "charge": 0.21, "angle_from_the_leaving_atom": 118}, {"atoms": "Si2–Ge3", "group": "GeH₃", "length_ang": 2.503, "bond_order": 0.81, "charge": 0.04, "angle_from_the_leaving_atom": 93}, {"atoms": "Si2–F5", "group": "F", "length_ang": 2.03, "bond_order": 0.21, "charge": -0.66, "hydrogen_bonds_accepted": 2, "angle_from_the_leaving_atom": 89}, {"atoms": "Si2–H12", "group": "H", "length_ang": 1.486, "bond_order": 0.92, "charge": -0.13, "angle_from_the_leaving_atom": 121}]}, {"point": "intermediate 1", "what": "an adduct", "molecules": "Ge₂Si₂H₁₀F⁻ + 3 H₂O", "free_energy_at_25_C_kJ_per_mol": {"ωB97M-V": 49.8, "PBE0-D3(BJ)": 56.2, "r²SCAN-D4": 50.0, "LC-ωPBE-D3(BJ)": 64.3, "ωB97M-V in C-PCM": 41.7}, "energy_without_thermal_terms_by_ωB97M-V_kJ_per_mol": -14.3, "centre": "Si2", "centre's_charge": 0.41, "centre's_neighbours": [{"atoms": "Si2–Si4", "group": "SiH₃, which leaves", "length_ang": 2.34, "bond_order": 0.98, "charge": 0.35}, {"atoms": "Si2–Ge1", "group": "GeH₃", "length_ang": 2.54, "bond_order": 0.76, "charge": 0.01, "angle_from_the_leaving_atom": 90}, {"atoms": "Si2–Ge3", "group": "GeH₃", "length_ang": 2.392, "bond_order": 0.96, "charge": 0.2, "angle_from_the_leaving_atom": 118}, {"atoms": "Si2–F5", "group": "F", "length_ang": 1.92, "bond_order": 0.26, "charge": -0.65, "hydrogen_bonds_accepted": 2, "angle_from_the_leaving_atom": 92}, {"atoms": "Si2–H12", "group": "H", "length_ang": 1.488, "bond_order": 0.91, "charge": -0.14, "angle_from_the_leaving_atom": 121}]}, {"point": "held point 1", "what": "No lower saddle was found for this part, in which Si2–Si4 breaks. In its place this is the structure relaxed with Si2–Si4 held apart, from which DFT falls to the bonded side when it's let go.", "force_left_on_that_bond_eV_per_ang": 0.13, "free_energy_at_25_C_kJ_per_mol": {"ωB97M-V": 101.1, "PBE0-D3(BJ)": 112.1, "r²SCAN-D4": 108.9, "LC-ωPBE-D3(BJ)": 124.3, "ωB97M-V in C-PCM": 99.4}, "energy_without_thermal_terms_by_ωB97M-V_kJ_per_mol": 40.2, "centre": "Si2", "centre's_charge": 0.78, "centre's_neighbours": [{"atoms": "Si2–Si4", "group": "SiH₃, which leaves", "length_ang": 3.816, "bond_order": 0.08, "charge": -0.29}, {"atoms": "Si2–Ge1", "group": "GeH₃", "length_ang": 2.394, "bond_order": 0.97, "charge": 0.2, "angle_from_the_leaving_atom": 72}, {"atoms": "Si2–Ge3", "group": "GeH₃", "length_ang": 2.396, "bond_order": 0.97, "charge": 0.2, "angle_from_the_leaving_atom": 75}, {"atoms": "Si2–F5", "group": "F", "length_ang": 1.662, "bond_order": 0.57, "charge": -0.61, "hydrogen_bonds_accepted": 0, "angle_from_the_leaving_atom": 176}, {"atoms": "Si2–H12", "group": "H", "length_ang": 1.479, "bond_order": 0.92, "charge": -0.15, "angle_from_the_leaving_atom": 81}]}, {"point": "intermediate 2", "what": "an intermediate with the bond broken and a new group on the centre", "molecules": "Ge₂SiH₇F + SiH₃⁻ + 3 H₂O", "free_energy_at_25_C_kJ_per_mol": {"ωB97M-V": 100.8, "PBE0-D3(BJ)": 115.3, "r²SCAN-D4": 109.2, "LC-ωPBE-D3(BJ)": 128.1, "ωB97M-V in C-PCM": 91.6}, "energy_without_thermal_terms_by_ωB97M-V_kJ_per_mol": 40.3, "centre": "Si2", "centre's_charge": 0.8, "centre's_neighbours": [{"atoms": "Si2–Si4", "group": "SiH₃, which leaves", "length_ang": 5.142, "bond_order": 0, "charge": -0.3}, {"atoms": "Si2–Ge1", "group": "GeH₃", "length_ang": 2.386, "bond_order": 0.97, "charge": 0.21, "angle_from_the_leaving_atom": 73}, {"atoms": "Si2–Ge3", "group": "GeH₃", "length_ang": 2.391, "bond_order": 0.96, "charge": 0.2, "angle_from_the_leaving_atom": 59}, {"atoms": "Si2–F5", "group": "F", "length_ang": 1.682, "bond_order": 0.53, "charge": -0.63, "hydrogen_bonds_accepted": 0, "angle_from_the_leaving_atom": 150}, {"atoms": "Si2–H12", "group": "H", "length_ang": 1.48, "bond_order": 0.92, "charge": -0.15, "angle_from_the_leaving_atom": 109}]}, {"point": "saddle 2", "what": "Between the two ends of its descents, Si2–O8 forms and H23 moves from O8 to Si4.", "unstable_mode_per_cm": "849i", "that_mode_mostly_changes": ["O8–H23", "Si4–H23"], "free_energy_at_25_C_kJ_per_mol": {"ωB97M-V": 111.6, "PBE0-D3(BJ)": 122.5, "r²SCAN-D4": 112.6, "LC-ωPBE-D3(BJ)": 132.6, "ωB97M-V in C-PCM": 104.9}, "energy_without_thermal_terms_by_ωB97M-V_kJ_per_mol": 56.4, "centre": "Si2", "centre's_charge": 0.81, "centre's_neighbours": [{"atoms": "Si2–Si4", "group": "SiH₃, which leaves", "length_ang": 4.52, "bond_order": 0, "charge": -0.08}, {"atoms": "Si2–Ge1", "group": "GeH₃", "length_ang": 2.394, "bond_order": 0.95, "charge": 0.19, "angle_from_the_leaving_atom": 73}, {"atoms": "Si2–Ge3", "group": "GeH₃", "length_ang": 2.394, "bond_order": 0.95, "charge": 0.18, "angle_from_the_leaving_atom": 66}, {"atoms": "Si2–F5", "group": "F", "length_ang": 1.726, "bond_order": 0.46, "charge": -0.66, "hydrogen_bonds_accepted": 0, "angle_from_the_leaving_atom": 147}, {"atoms": "Si2–O8", "group": "OH₂", "length_ang": 2.136, "bond_order": 0.29, "charge": -0.75, "hydrogen_bonds_accepted": 1, "angle_from_the_leaving_atom": 37}, {"atoms": "Si2–H12", "group": "H", "length_ang": 1.482, "bond_order": 0.91, "charge": -0.16, "angle_from_the_leaving_atom": 118}], "other_changing_bonds": [{"atoms": "Si4–H23", "length_ang": 1.916, "bond_order": 0.47}, {"atoms": "O8–H23", "length_ang": 1.172, "bond_order": 0.46}]}, {"point": "the products' complex", "molecules": "Ge₂SiH₈OF⁻ + SiH₄ + 2 H₂O", "free_energy_at_25_C_kJ_per_mol": {"ωB97M-V": -23.8, "PBE0-D3(BJ)": 4.7, "r²SCAN-D4": -14.3, "LC-ωPBE-D3(BJ)": 3.4, "ωB97M-V in C-PCM": -29.6}, "energy_without_thermal_terms_by_ωB97M-V_kJ_per_mol": -84.0, "centre": "Si2", "centre's_charge": 1.02, "centre's_neighbours": [{"atoms": "Si2–Si4", "group": "SiH₄, which leaves", "length_ang": 4.802, "bond_order": 0, "charge": 0.57}, {"atoms": "Si2–Ge1", "group": "GeH₃", "length_ang": 2.562, "bond_order": 0.72, "charge": -0.04}, {"atoms": "Si2–Ge3", "group": "GeH₃", "length_ang": 2.407, "bond_order": 0.9, "charge": 0.12}, {"atoms": "Si2–F5", "group": "F", "length_ang": 1.782, "bond_order": 0.39, "charge": -0.65, "hydrogen_bonds_accepted": 1}, {"atoms": "Si2–O7", "group": "OH", "length_ang": 1.705, "bond_order": 0.67, "charge": -0.87, "hydrogen_bonds_accepted": 1}, {"atoms": "Si2–H12", "group": "H", "length_ang": 1.491, "bond_order": 0.86, "charge": -0.2}]}], "barrier": {"at_25_C_kJ_per_mol": {"ωB97M-V": 111.6, "PBE0-D3(BJ)": 122.5, "r²SCAN-D4": 112.6, "LC-ωPBE-D3(BJ)": 132.6, "ωB97M-V in C-PCM": 104.9}, "range_over_the_methods_kJ_per_mol": 27.7, "that_range_as_percent_of_ωB97M-V's_barrier": 25, "by_ωB97M-V_it_runs": "from the separate reactants to saddle 2", "its_parts_by_ωB97M-V_kJ_per_mol": {"energy_in_a_vacuum": -29.8, "the_continuum": 86.2, "zero_point_energy": -3.8, "thermal_enthalpy": -2.4, "minus_T_times_entropy": 61.4}, "the_same_rise_by_the_structures'_B3LYP-D4_kJ_per_mol": 134.8}, "rates": [{"celsius": 25, "barrier_by_ωB97M-V_kJ_per_mol": 111.6, "log10_of_the_rate_per_second_with_1_mol_per_L_of_etchant": {"ωB97M-V": -6.8, "PBE0-D3(BJ)": -8.7, "r²SCAN-D4": -6.9, "LC-ωPBE-D3(BJ)": -10.4, "ωB97M-V in C-PCM": -5.6}, "log10_of_the_dilute_rate_constant_from_the_separate_reactants_by_ωB97M-V_L_per_mol_s": -6.8}, {"celsius": 80, "barrier_by_ωB97M-V_kJ_per_mol": 122.4, "log10_of_the_rate_per_second_with_1_mol_per_L_of_etchant": {"ωB97M-V": -5.2, "PBE0-D3(BJ)": -6.8, "r²SCAN-D4": -5.4, "LC-ωPBE-D3(BJ)": -8.3, "ωB97M-V in C-PCM": -4.2}}], "net_reaction": {"about": "That bond's reaction with the neutral reagent, between separate molecules in the continuum with no explicit water, each at 1 mol/L but for water, which is pure. Against eight measured equilibria, ωB97M-V's net reactions are 28 kJ/mol (109%) too favourable for the four in which HF replaces a borate's OH, and 6 (47%) off on average for the rest. Against the NBS tables (Wagman et al., J. Phys. Chem. Ref. Data 11, Suppl. 2, 1982), ωB97M-V in SMD hydrates a lone HF 14 kJ/mol (43%) too weakly, and a water 4 kJ/mol (16%) too strongly, which by itself makes the side with HF too high.", "smiles": "F + [SiH3][SiH]([GeH3])[GeH3] >> F[SiH]([GeH3])[GeH3] + [SiH4]", "free_energy_at_25_C_kJ_per_mol": {"ωB97M-V": -96.5, "PBE0-D3(BJ)": -72.3, "r²SCAN-D4": -89.3, "LC-ωPBE-D3(BJ)": -80.3, "CCSD(T)": -88.9, "ωB97M-V in C-PCM": -96.4}, "energy_without_thermal_terms_by_ωB97M-V_kJ_per_mol": -87.6}, "other_saddles_or_held_points": {"about": "These are the structures' own B3LYP-D4 energies, with no thermal terms, above the reactants' complex. None is on the paths above.", "list": [{"between": ["the products' complex", "an intermediate with the bond broken and a new group on the centre"], "is_a_saddle": true, "energy_kJ_per_mol": 97.8, "changing_bonds_ang": ["Si–H 1.89", "O–H 1.19"]}, {"between": ["intermediate 2", "an intermediate with the bond broken and a new group on the centre"], "is_a_saddle": false, "energy_kJ_per_mol": 100.4, "changing_bonds_ang": ["Si–O 3.37"]}, {"between": ["the products' complex", "intermediate 1"], "is_a_saddle": true, "energy_kJ_per_mol": 119.5, "changing_bonds_ang": ["Si–H 1.80", "O–H 1.32"]}]}, "starts_in_the_search": 8634, "doubts": ["Some of these results are doubtful; see the notes after them."], "series": ["SiH–SiH₃, with SiH₃ or GeH₃ on the centre, in which what changes is the number of GeH₃ groups on the centre", "SiH(GeH₃)₂–SiH₃ with each etchant"], "structures_ang": {"the separate cluster": ["Si -1.937 -0.608 0.933", "Si -0.317 0.484 -0.358", "Ge 1.332 1.467 1.070", "Ge 0.727 -1.076 -1.842", "H -2.601 0.336 1.872", "H -1.293 -1.685 1.732", "H -2.983 -1.226 0.074", "H -0.971 1.559 -1.157", "H 0.694 2.475 2.049", "H 2.033 0.369 1.898", "H 2.407 2.207 0.246", "H 1.813 -0.384 -2.692", "H 1.397 -2.203 -1.029", "H -0.302 -1.716 -2.797"], "the reactants' complex": ["Ge -1.586 -0.008 -2.992", "Si -1.797 -0.872 -0.772", "Ge -1.492 0.930 0.771", "Si -0.271 -2.618 -0.431", "F 2.701 0.625 1.290", "O 1.810 2.830 2.326", "O 1.400 -1.106 2.714", "O 2.153 0.781 -1.240", "H -0.213 0.672 -3.169", "H -1.709 -1.127 -4.048", "H -2.680 1.044 -3.276", "H -3.174 -1.418 -0.602", "H -2.727 1.856 0.756", "H -1.291 0.428 2.218", "H -0.263 1.768 0.371", "H -0.481 -3.676 -1.457", "H -0.455 -3.232 0.911", "H 1.125 -2.128 -0.545", "H 2.158 1.985 1.924", "H 0.888 2.871 2.031", "H 0.469 -0.854 2.633", "H 1.890 -0.441 2.152", "H 1.206 0.973 -1.301", "H 2.340 0.717 -0.261"], "saddle 1": ["Ge -1.333 1.639 -1.681", "Si -1.257 -0.042 0.017", "Ge -3.184 -1.321 -0.939", "Si 0.225 -1.829 -0.266", "F 0.243 1.003 0.902", "O 3.933 0.397 1.575", "O 1.519 0.023 3.010", "O 2.412 1.467 -0.556", "H -0.505 2.911 -1.387", "H -0.809 1.049 -3.013", "H -2.788 2.093 -1.953", "H -1.941 0.172 1.319", "H -4.570 -0.627 -0.737", "H -3.414 -2.748 -0.342", "H -3.136 -1.587 -2.477", "H 0.062 -2.389 -1.638", "H -0.116 -2.923 0.688", "H 1.667 -1.516 -0.078", "H 3.163 0.204 2.153", "H 3.517 0.800 0.782", "H 1.264 -0.907 3.096", "H 0.984 0.366 2.252", "H 2.489 2.424 -0.682", "H 1.573 1.343 -0.046"], "intermediate 1": ["Ge 3.332 -1.280 -0.016", "Si 0.846 -0.941 0.381", "Ge 0.293 -2.267 -1.531", "Si 1.091 1.364 0.063", "F -1.015 -0.752 0.810", "O -3.218 2.568 0.679", "O -2.746 0.361 -0.902", "O -1.834 1.088 2.672", "H 3.888 -1.049 -1.461", "H 3.830 -2.730 0.309", "H 4.294 -0.400 0.854", "H 0.982 -1.553 1.730", "H -1.222 -2.472 -1.776", "H 0.929 -3.677 -1.442", "H 0.874 -1.614 -2.809", "H 1.896 1.954 1.171", "H -0.167 2.156 -0.031", "H 1.854 1.601 -1.195", "H -3.062 1.839 0.029", "H -2.651 3.294 0.377", "H -2.273 0.535 -1.729", "H -2.087 -0.090 -0.324", "H -2.327 1.683 2.066", "H -1.508 0.382 2.076"], "held point 1": ["Ge -1.622 -1.379 1.700", "Si 0.485 -0.242 1.673", "Ge 0.365 2.131 1.990", "Si -1.632 1.064 -1.221", "F 1.301 -0.809 3.005", "O 2.667 -1.451 -2.034", "O -0.032 -1.881 -1.874", "O 1.851 1.247 -1.800", "H -2.800 -0.410 1.491", "H -1.701 -2.490 0.633", "H -1.807 -2.048 3.085", "H 1.353 -0.638 0.544", "H 0.761 2.928 0.735", "H -1.054 2.553 2.415", "H 1.333 2.523 3.132", "H -1.567 2.058 -2.375", "H -2.926 0.367 -1.618", "H -2.210 1.998 -0.173", "H 3.085 -1.726 -1.204", "H 1.717 -1.708 -1.937", "H -0.374 -1.004 -1.557", "H -0.341 -2.509 -1.201", "H 2.225 0.342 -1.884", "H 0.923 1.085 -1.524"], "intermediate 2": ["Ge -0.749 0.671 3.119", "Si 0.595 1.785 1.492", "Ge 2.164 0.457 0.271", "Si -0.713 -2.783 -0.471", "F 1.610 2.722 2.453", "O -0.788 1.747 -2.463", "O -0.002 -0.784 -3.113", "O -1.035 0.604 0.038", "H -0.773 -0.850 2.874", "H -2.207 1.179 3.087", "H -0.202 0.911 4.547", "H -0.080 2.855 0.724", "H 3.611 0.790 0.706", "H 2.063 0.697 -1.249", "H 1.929 -1.045 0.528", "H -1.852 -3.774 -0.699", "H -0.677 -2.873 1.050", "H 0.440 -3.747 -0.743", "H -1.625 1.943 -2.911", "H -0.508 0.862 -2.811", "H -0.249 -1.271 -2.276", "H 0.968 -0.813 -3.127", "H -1.015 1.068 -0.833", "H -0.904 -0.351 -0.193"], "saddle 2": ["Ge -1.820 1.050 0.936", "Si 0.457 1.629 1.394", "Ge 1.799 2.532 -0.371", "Si 0.448 -0.850 -2.385", "F 0.085 3.142 2.137", "O -0.554 -2.318 1.790", "O -1.566 -3.471 -0.537", "O 0.917 -0.308 0.619", "H -1.984 0.247 -0.372", "H -2.702 2.317 0.823", "H -2.426 0.188 2.071", "H 1.135 1.076 2.590", "H 3.084 1.706 -0.614", "H 2.234 3.991 -0.084", "H 1.024 2.551 -1.708", "H 1.611 -1.039 -3.339", "H -0.357 0.180 -3.150", "H -0.355 -2.095 -2.736", "H -0.007 -1.589 1.406", "H -1.283 -1.860 2.237", "H -1.133 -2.967 -1.248", "H -1.219 -3.067 0.293", "H 0.760 -0.511 -0.525", "H 1.851 -0.532 0.773"], "the products' complex": ["Ge 2.201 -1.062 -1.232", "Si -0.322 -0.733 -1.536", "Ge -0.047 1.658 -1.493", "Si 1.699 -0.172 2.784", "F -2.078 -0.549 -1.773", "O -2.110 -0.146 1.829", "O -0.704 -1.609 -0.124", "O -3.557 1.141 -0.250", "H 2.985 -0.756 -2.555", "H 2.974 -0.183 -0.187", "H 2.714 -2.502 -0.870", "H -0.231 -1.441 -2.846", "H 0.146 2.160 -0.041", "H 1.232 2.089 -2.256", "H -1.214 2.494 -2.085", "H 3.171 -0.077 2.940", "H 1.206 0.969 1.980", "H 1.065 -0.144 4.126", "H -2.671 0.394 1.234", "H -1.600 -0.702 1.201", "H 0.063 -1.967 0.346", "H -3.061 0.559 -0.868", "H -3.220 2.031 -0.436", "H 1.358 -1.449 2.112"]}, "notes_on_the_results": {"doubts": ["For saddle 1: the surface is so flat that the vibrations don't confirm it as a saddle."]}, "run_times": ["search by a learned potential (OrbMol-v2) plus a model of solvation (24 atoms): 640 s on 32 vCPUs (Intel Xeon).", "convergence of saddles, with the descents to their ends, by B3LYP-D4 in C-PCM water, in PySCF, 10 runs (24 atoms): 198 to 1,328 s each on 8 vCPUs (AMD EPYC, Intel Xeon).", "relaxation of the lowest candidates by B3LYP-D4 in C-PCM water, in PySCF, 5 runs (24 atoms): 56 to 457 s each on 8 vCPUs (AMD EPYC, Intel Xeon).", "vibrations by B3LYP-D4 in C-PCM water, in PySCF, 8 runs (14 to 24 atoms): 206 to 921 s each on 16 vCPUs (AMD EPYC, Intel Xeon).", "def2-TZVPD single points in PySCF, in four functionals in SMD water, and in ωB97M-V also in C-PCM and a vacuum, 16 runs (2 to 24 atoms): 11 to 873 s each on 4 vCPUs (AMD EPYC, Intel Xeon).", "search by a learned potential (OrbMol-v2) plus a model of solvation, 3 runs (10 to 14 atoms): 18 to 170 s each on 16 vCPUs (AMD EPYC, Intel Xeon).", "relaxation of the lowest candidates by B3LYP-D4 in C-PCM water, in PySCF, 5 runs (2 to 14 atoms): 12 to 149 s each on 4 vCPUs (AMD EPYC, Intel Xeon).", "vibrations by B3LYP-D4 in C-PCM water, in PySCF, 4 runs (2 to 11 atoms): 7 to 245 s each on 4 vCPUs (AMD EPYC, Intel Xeon).", "search by a learned potential (OrbMol-v2) plus a model of solvation, 2 runs (2 to 5 atoms): 11 to 16 s each on 4 vCPUs (AMD EPYC)."]}